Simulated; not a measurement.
{"formula": "Ca2HfTiAs4", "space_group": "P2/m", "property": "Bader charges", "method": {"name": "r²SCAN, with Bader's analysis of the density", "program": "our DFT code", "known_error": "In our tests on over 100 crystals, our DFT code's and VASP's mean charges of an element differed by 0.01 e in the median, and by about 0.3 e at most, in perchlorates, where our DFT code's match a calculation with all the electrons."}, "notes": ["A Bader charge is not an oxidation state: in a salt it's usually smaller, and in an alloy it also counts how the atoms share the space.", "Our own script averages the atoms' charges, and gives any maximum of the density on a bond between two like atoms of a non-metal or metalloid to those atoms.", "Electrons between the atoms, as in an electride, count as an atom's unless the density has a maximum there.", "The values leave out spin–orbit coupling."], "values": {"mean_charges_e": {"Ca": 1.4, "Hf": 1.87, "Ti": 1.59, "As": -1.57}, "mean_basin_volumes_Å3": {"Ca": 13.6, "Hf": 14.1, "Ti": 10.9, "As": 31.0}}, "structure": {"cell": {"a": 6.728, "b": 3.886, "c": 7.099, "beta": 108.43}, "sites": [["Ca", "1a", 0, 0, 0], ["Ca", "1e", 0.5, 0.5, 0], ["Hf", "1f", 0, 0.5, 0.5], ["Ti", "1g", 0.5, 0, 0.5], ["As", "2m", 0.2466, 0, 0.721], ["As", "2n", 0.2677, 0.5, 0.2838]], "relaxed_in": "r²SCAN", "starting_structure": "a calculated one from the Alexandria database"}, "ground_state": {"method": "r²SCAN", "program": "our DFT code", "energy_above_hull_meV_per_atom": 8, "magnetic_order": "none"}, "run_times": {"this_property": ["Our DFT code, r²SCAN single point with Bader charges (8 atoms, 490 k-points): 20 s on 16 vCPUs (AMD EPYC)."]}}